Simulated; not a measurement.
{"formula": "Ta6PtAl", "space_group": "Pm-3", "property": "electric field gradients and quadrupole couplings", "method": {"name": "r²SCAN", "program": "dft", "known_error": "In our tests on 74 crystals, 83 quadrupole couplings of various elements lay typically 10% from the measured ones, and within 25% four times in five, though small ones can be far off."}, "notes": ["The gradients are for atoms at rest. Vzz is the tensor's principal value of largest size. A coupling is the size of eQVzz/h, for the isotope's tabulated quadrupole moment Q (Stone, IAEA, INDC(NDS)-0833, 2021).", "Spin–orbit coupling is left out, which can move the gradients at and beside Ta and Pt. In our tests it moved some heavy elements' by next to nothing, and Bi's in Bi₂Se₃ by over half."], "caution": "Some of these results are doubtful; see the notes after them.", "values": {"sites": {"Ta": {"Vzz_1e21_V_per_m2": -9.93, "asymmetry": 0.82, "Vzz_axis": "along ⟨100⟩", "isotope": "181Ta", "quadrupole_coupling_size_MHz": 761, "highest_NQR_line_MHz": 151}, "Pt": {"Vzz_1e21_V_per_m2": 0.0}, "Al": {"Vzz_1e21_V_per_m2": 0.0}}}, "structure": {"cell": {"a": 5.168}, "sites": [["Ta", "6f", 0.2491, 0, 0.5], ["Pt", "1a", 0, 0, 0], ["Al", "1b", 0.5, 0.5, 0.5]], "relaxed_in": "r²SCAN", "starting_structure": "a calculated one, made by putting other elements into a structure from the Materials Project or the Crystallography Open Database and relaxing it with the learned potential PET-OMat"}, "ground_state": {"method": "r²SCAN", "program": "dft", "energy_above_hull_meV_per_atom": 35, "magnetic_order": "none"}, "notes_on_the_results": {"notes": ["By Löwdin's projections, Ta's d orbitals hold 4.13 electrons, and dxy + dx²−y² − (dxz + dyz)/2 − dz² is +0.19, with z along the axis of Vzz. These counts move charge from anions to cations, so they compare only between sites with like neighbours, and to about 0.03 electron. A positive imbalance makes Vzz more positive, but uneven p orbitals, which aren't counted, often outweigh it.", "Where the asymmetry is near 1, Vzz's sign and axis say little."]}, "run_times": {"this_property": ["r²SCAN single point with electric field gradients (8 atoms, 2,662 k-points): 8 s on 16 vCPUs (AMD EPYC).", "r²SCAN single point with electric field gradients (8 atoms, 1,372 k-points): 14 s on 4 vCPUs (AMD EPYC).", "r²SCAN single point (8 atoms, 686 k-points): 11 s on 4 vCPUs (AMD EPYC).", "Together these used 3.8 vCPU-minutes."]}}